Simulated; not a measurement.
{"formula": "SrMgCoF6", "space_group": "P-31c", "property": "infrared spectrum", "method": {"name": "r²SCAN+U (U = 2.3 eV on Co), from the harmonic vibrations at Γ and the Born charges, with those charges from Berry phases, and with the electronic permittivity in HSE06", "program": "dft", "known_error": "In our tests of r²SCAN on 200 measured infrared and Raman lines of 41 crystals, half of the frequencies were within 1.6% and nine in ten within 7%, soft ones worst, but no intensity was compared with a measurement; none of those tests was on a magnet."}, "notes": ["In our tests HSE06's electronic permittivity was 5% below the measured one in MnO, and 7 to 25% below PBEsol+U's in four oxides.", "By symmetry, the optical modes are 3A1g + 8Eg, seen in Raman spectra alone; 5A2u + 9Eu, seen in infrared spectra alone; and 4A1u + 5A2g, seen in neither.", "Only a few kinds of bond are examined in naming a mode's motion, so it may also stretch others.", "The lines are at their harmonic, transverse frequencies. Stability away from Γ wasn't calculated. Intensities are areas, averaged over directions and for a mole of the formula as it's written. A relative one has the largest as 100, and is null where symmetry forbids the line. Brackets give the direction of the field that is absorbed. Only the main shares of the kinetic energy are given.", "The remaining notes are on the crystal's structure and ground state.", "In our tests on five chlorides and bromides, the gap in r²SCAN with a U was up to 1.5 eV too narrow. We have tested no fluoride, whose gap may be several eV too narrow.", "r²SCAN+U can choose the wrong magnetic order, or give one to a crystal that really has none."], "caution": "The crystal's structure or ground state is in some doubt; see the notes after the results.", "values": {"infrared_active_lines": 14, "strongest_line_cm-1": 381, "its_intensity_km_per_mol": 868, "total_intensity_km_per_mol": 2050, "highest_polar_longitudinal_frequency_cm-1": 535, "lines": [{"frequency_cm-1": 87, "symmetry": "Eg", "relative_intensity": null, "raman_active": true, "kinetic_energy": "F 59%, Co 31%"}, {"frequency_cm-1": 99, "symmetry": "A2u (∥ c)", "relative_intensity": 10, "raman_active": false, "kinetic_energy": "F 67%, Sr 32%"}, {"frequency_cm-1": 102, "symmetry": "A2g", "relative_intensity": null, "raman_active": false, "kinetic_energy": "F 57%, Co 37%"}, {"frequency_cm-1": 106, "symmetry": "Eu (⊥ c)", "relative_intensity": 0, "raman_active": false, "kinetic_energy": "F 60%, Sr 40%"}, {"frequency_cm-1": 121, "symmetry": "Eu (⊥ c)", "relative_intensity": 0, "raman_active": false, "kinetic_energy": "Sr 56%, F 41%"}, {"frequency_cm-1": 134, "symmetry": "Eg", "relative_intensity": null, "raman_active": true, "kinetic_energy": "F 98%"}, {"frequency_cm-1": 139, "symmetry": "Eu (⊥ c)", "relative_intensity": 21, "raman_active": false, "kinetic_energy": "Sr 58%, F 35%"}, {"frequency_cm-1": 156, "symmetry": "A2g", "relative_intensity": null, "raman_active": false, "kinetic_energy": "Co 40%, F 39%, Mg 21%"}, {"frequency_cm-1": 163, "symmetry": "A2u (∥ c)", "relative_intensity": 0, "raman_active": false, "kinetic_energy": "Co 57%, F 18%, Mg 17%"}, {"frequency_cm-1": 168, "symmetry": "A1u", "relative_intensity": null, "raman_active": false, "kinetic_energy": "Sr 93%"}, {"frequency_cm-1": 204, "symmetry": "Eu (⊥ c)", "relative_intensity": 3, "raman_active": false, "kinetic_energy": "F 69%, Co 20%"}, {"frequency_cm-1": 205, "symmetry": "A1u", "relative_intensity": null, "raman_active": false, "kinetic_energy": "F 100%"}, {"frequency_cm-1": 213, "symmetry": "Eg", "relative_intensity": null, "raman_active": true, "kinetic_energy": "F 81%, Co 17%"}, {"frequency_cm-1": 224, "symmetry": "A1g", "relative_intensity": null, "raman_active": true, "kinetic_energy": "F 100%"}, {"frequency_cm-1": 244, "symmetry": "A2g", "relative_intensity": null, "raman_active": false, "kinetic_energy": "F 74%, Mg 25%"}, {"frequency_cm-1": 260, "symmetry": "A2u (∥ c)", "relative_intensity": 6, "raman_active": false, "kinetic_energy": "F 52%, Sr 30%, Mg 17%"}, {"frequency_cm-1": 279, "symmetry": "Eu (⊥ c)", "relative_intensity": 0, "raman_active": false, "kinetic_energy": "F 96%"}, {"frequency_cm-1": 285, "symmetry": "Eg", "relative_intensity": null, "raman_active": true, "kinetic_energy": "F 98%"}, {"frequency_cm-1": 305, "symmetry": "Eg", "relative_intensity": null, "raman_active": true, "kinetic_energy": "F 42%, Co 35%, Mg 24%"}, {"frequency_cm-1": 305, "symmetry": "Eu (⊥ c)", "relative_intensity": 10, "raman_active": false, "kinetic_energy": "F 41%, Co 35%, Mg 20%"}, {"frequency_cm-1": 326, "symmetry": "Eu (⊥ c)", "relative_intensity": 1, "raman_active": false, "kinetic_energy": "F 96%"}, {"frequency_cm-1": 327, "symmetry": "Eg", "relative_intensity": null, "raman_active": true, "kinetic_energy": "F 99%"}, {"frequency_cm-1": 360, "symmetry": "A2u (∥ c)", "relative_intensity": 14, "raman_active": false, "kinetic_energy": "F 82%, Co 18%", "motion": "stretches Co–F"}, {"frequency_cm-1": 370, "symmetry": "A2g", "relative_intensity": null, "raman_active": false, "kinetic_energy": "F 80%", "motion": "stretches Co–F and Mg–F"}, {"frequency_cm-1": 381, "symmetry": "Eu (⊥ c)", "relative_intensity": 100, "raman_active": false, "kinetic_energy": "F 67%, Mg 21%", "motion": "stretches Co–F"}, {"frequency_cm-1": 385, "symmetry": "Eg", "relative_intensity": null, "raman_active": true, "kinetic_energy": "F 69%, Mg 19%", "motion": "stretches Co–F"}, {"frequency_cm-1": 399, "symmetry": "A1g", "relative_intensity": null, "raman_active": true, "kinetic_energy": "F 100%"}, {"frequency_cm-1": 403, "symmetry": "A1u", "relative_intensity": null, "raman_active": false, "kinetic_energy": "F 100%"}, {"frequency_cm-1": 423, "symmetry": "A2u (∥ c)", "relative_intensity": 43, "raman_active": false, "kinetic_energy": "Mg 57%, F 40%", "motion": "stretches Mg–F"}, {"frequency_cm-1": 445, "symmetry": "Eu (⊥ c)", "relative_intensity": 27, "raman_active": false, "kinetic_energy": "F 54%, Mg 44%", "motion": "stretches Mg–F"}, {"frequency_cm-1": 450, "symmetry": "Eg", "relative_intensity": null, "raman_active": true, "kinetic_energy": "F 55%, Mg 43%", "motion": "stretches Mg–F"}, {"frequency_cm-1": 454, "symmetry": "A1g", "relative_intensity": null, "raman_active": true, "kinetic_energy": "F 100%"}, {"frequency_cm-1": 463, "symmetry": "A1u", "relative_intensity": null, "raman_active": false, "kinetic_energy": "F 93%"}, {"frequency_cm-1": 522, "symmetry": "A2g", "relative_intensity": null, "raman_active": false, "kinetic_energy": "F 51%, Mg 40%", "motion": "stretches Mg–F"}]}, "structure": {"cell": {"a": 5.3, "c": 10.347}, "sites": [["Sr", "2b", 0, 0, 0], ["Mg", "2c", "1/3", "2/3", 0.25], ["Co", "2d", "2/3", "1/3", 0.25], ["F", "12i", 0.0083, 0.3667, 0.1446]], "relaxed_in": "r²SCAN+U (U = 2.3 eV on Co)", "starting_structure": "a calculated one from the Alexandria database"}, "ground_state": {"method": "r²SCAN+U", "program": "dft", "energy_above_hull_meV_per_atom": 25, "magnetic_order": "ferromagnetic", "kind_of_order_is_decided_in_this_method": false}, "notes_on_the_results": {"notes": ["The Born charges, as means over directions and each element's atoms, are 2.45 for Sr, 1.98 for Mg, 2.07 for Co and −1.08 for F. A line's dipole needn't follow from the mean Born charges, since their principal values run from −1.43 to −0.73 for F.", "The remaining notes are on the crystal's structure and ground state.", "The magnetic order is undecided, since the lowest states are too close to rank with confidence."]}, "run_times": {"this_property": ["r²SCAN+U finite-difference Γ-point phonons with their ground state (18 atoms, 48 k-points, spin-polarised): 2.4 min on 16 vCPUs (AMD EPYC).", "r²SCAN+U single point with Berry-phase polarisation (18 atoms, 75 k-points, spin-polarised): 14 s on 4 vCPUs (AMD EPYC).", "r²SCAN+U single point with Berry-phase polarisation, 9 runs (18 atoms, 75 k-points, spin-polarised): 21 to 30 s each on 16 vCPUs (AMD EPYC), summing to 4.0 min.", "HSE06 single point (18 atoms, 12 k-points, spin-polarised): 46 s on 16 vCPUs (AMD EPYC).", "HSE06 DFPT permittivity and Born charges with their ground state (18 atoms, 12 k-points, further k-points of its own for the field's response, spin-polarised): 2.9 min on 16 vCPUs (AMD EPYC).", "Together these used 2.7 vCPU-hours."]}}